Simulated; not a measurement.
{"formula": "La6As2SeS3", "space_group": "C2/m", "property": "relaxed structure and formation energy", "method": {"name": "r²SCAN+rVV10", "program": "dft"}, "notes": ["A learned potential took the relaxation's first steps, and DFT finished it. No distortion of lower symmetry was looked for, except any that an order of spins or orbitals brings, so the crystal may be unstable against one.", "The hull is built from a list of measured and predicted phases of these elements, in the same method. Most of those were relaxed by a learned potential and then loosely by DFT, which in a few left the potential's cell as it was.", "The states at the Fermi level are averaged over about 0.1 eV.", "A label such as La1 counts that element's sites, in the structure's order.", "The formation energy is relative to double hcp La, grey As, trigonal Se and orthorhombic S₈.", "Our list of phases has no other structure of this formula, so none was compared."], "structure": {"cell": {"a": 18.486, "b": 4.258, "c": 8.477, "beta": 103.01}, "sites": [["La", "4i", 0.1663, 0, 0.585], ["La", "4i", 0.1697, 0, 0.0827], ["La", "4i", 0.4991, 0, 0.2587], ["As", "4i", 0.3343, 0, 0.6686], ["Se", "2a", 0, 0, 0], ["S", "2c", 0, 0, 0.5], ["S", "4i", 0.3338, 0, 0.1661]], "relaxed_in": "r²SCAN+rVV10", "before_relaxation": {"source": "a calculated one from the Alexandria database", "space_group": "C2/m", "cell": {"a": 18.537, "b": 4.263, "c": 8.514, "beta": 102.99}, "sites": [["La", "4i", 0.1663, 0, 0.5856], ["La", "4i", 0.1701, 0, 0.0823], ["La", "4i", 0.4989, 0, 0.2591], ["As", "4i", 0.3344, 0, 0.6685], ["Se", "2a", 0, 0, 0], ["S", "2c", 0, 0, 0.5], ["S", "4i", 0.3338, 0, 0.1661]]}}, "values": {"formation_energy_eV_per_atom": -2.244, "energy_above_hull_meV_per_atom": 7, "cohesive_energy_eV_per_atom": 5.86, "band_gap_eV": 0.0, "states_at_fermi_level_per_eV_per_atom": 0.41, "unenhanced_sommerfeld_coefficient_mJ_per_K2_per_mol_of_atoms": 0.96, "density_g_per_cm3": 5.92, "volume_Å3_per_atom": 27.09, "magnetic_order": "none", "dimensions_of_bonding": 3, "is_polar": false, "nearest_neighbours_Å": {"La–S": 2.95, "La–As": 3.0, "La–Se": 3.06}, "neighbours": {"La1": "3 S at 3.00 Å and 3 As (2 at 3.02 and 1 at 3.03 Å) [LaS₃As₃ octahedron]", "La2": "3 S (1 at 2.96 and 2 at 2.99 Å), 2 As at 3.01 Å and 1 Se at 3.06 Å [LaS₃As₂Se octahedron]", "La3": "3 S (2 at 2.95 and 1 at 2.98 Å), 1 As at 3.00 Å and 2 Se at 3.06 Å [LaS₃AsSe₂ octahedron]", "As": "6 La at 3.00 to 3.03 Å", "Se": "6 La at 3.06 Å", "S1 and S2": "6 La at 2.95 to 3.00 Å"}, "lowest_mixture_of_other_formulas": [{"formula": "LaS", "space_group": "Fm-3m", "share_of_atoms": 0.5, "formation_energy_eV_per_atom": -2.466, "structure_is_from": "the Materials Project"}, {"formula": "La3As2Se", "space_group": "Immm", "share_of_atoms": 0.5, "formation_energy_eV_per_atom": -2.037, "structure_is_from": "Alexandria"}], "energy_above_that_mixture_meV_per_atom": 7}, "notes_on_the_results": {"notes": ["Through its 3 As and 3 S, La1 shares edges with 12 La, and corners with 6 La (La–S/As–La 178 to 180°). Through its 2 As, 1 Se and 3 S, La2 shares edges with 12 La, and corners with 6 La (La–S/As/Se–La 178 to 180°). Through its 1 As, 2 Se and 3 S, La3 shares edges with 12 La, and corners with 6 La (La–S/As/Se–La 178 to 180°).", "No lower state came from starting with parallel spins."], "on_the_method": {"known_error": "On compounds with a large volume per atom in our tests, it missed measured formation enthalpies by 0.06 eV per atom and volumes by 1.7% on average. Its competing phases and elements may have used any of our builds. Put on one zero, their energies agreed within 0.13 meV per atom in nine of ten, but about one magnetic run in fifty ended in another state."}}, "run_times": {"relaxation_and_ground_state": ["The learned potential PET-MAD, first guess at the structure, which DFT may not use (12 atoms): 17 s on 4 vCPUs (AMD EPYC).", "r²SCAN+rVV10 single point (12 atoms, 36 k-points, spin-polarised): 18 s on 4 vCPUs (AMD EPYC).", "r²SCAN+rVV10 single point, 4 runs (12 atoms): from 9 s (120 k-points, light settings) to 18 s (288 k-points) on 16 vCPUs (AMD EPYC), summing to 53 s.", "r²SCAN+rVV10 relaxation (12 atoms, 135 k-points, 4 steps): 17 s on 16 vCPUs (AMD EPYC).", "r²SCAN+rVV10 single point with band energies (12 atoms, 162 k-points, bands at 225 k-points): 23 s on 16 vCPUs (AMD EPYC).", "Together these used 27 vCPU-minutes."]}}